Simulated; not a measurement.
{"step": "2 NH* → NH2* + N*", "face": "Cu(111)", "about": "Part of a network of reactions for the thermal atomic layer deposition of Cu on itself. The slab was cut from the crystal at rev-vdW-DF2's lattice (a = 3.608 Å), and is 6.2 Å thick, with its lowest 50% of atoms held. In rev-vdW-DF2's tests of this slab with Cl, CO and an adatom, a finer k-mesh than the energies' moved an energy of adsorption by up to 0.02 eV (1.4%), a wider cell (where the site was the same) by 0.03 eV (2.2%), and more held layers by 0.04 eV (3.0%), where the percentages are of those energies' mean size.", "method": "Plane-wave PAW DFT in our DFT code. rev-vdW-DF2 made the structures and vibrations, from starts that learned potentials proposed, and r²SCAN+rVV10, optB88-vdW and RPBE are single points on those structures. optB88-vdW is close kin to rev-vdW-DF2, so their agreement shows little, and RPBE has no dispersion, so it binds large fragments too weakly. A star marks what is adsorbed. Each fragment is alone in its cell on a clean face, where a film that grows is crowded and rough. Energies are electronic, with no zero-point energy unless they say so. The slab is Cu64, with its lowest 32 atoms held, in a cell of 0.90 nm² by 22.5 Å, with a dipole correction. Its k-mesh is 2×2 shifted for structures and 4×4 shifted for energies, which are extrapolated from a Gaussian smearing of 0.2 eV. Each energy had a search for lower electronic states. rev-vdW-DF2's also tested for a magnet, and the other methods have spin only where it found one. Wavenumbers are with the slab held still, so by the reduced mass the stretch of a bond to one of its atoms is too low, by up to about half where that atom is much the lighter. Reactants and products are each at their lowest found, and apart, from runs that aren't among those timed here. Atoms count as bonded within 1.22 times the sum of their covalent radii plus 0.1 Å, and hollows of different stacking aren't told apart.", "search": "The learned potential PET-MAD began 18 scans and 40 guesses with the bonds half made, and refined the lowest, which it also tried at 24 other places. Another learned potential climbed from 32 copies of the lowest tops. DFT tried 2 of the lowest paths, and a lower one may exist. Moves between sites and conformers are taken to be faster than the step. One calculator jumped between all these structures, which is the likely cause of any warning on its trajectory's energy.", "known_errors": ["Against 15 barriers of small molecules on Ru, Rh, Ir and NiAl, derived from measurements (three are those of functionals that match molecular beams, one of them RPBE), the mean absolute error was 0.41 eV (46% of the mean size) in rev-vdW-DF2, 0.50 (55%) in r²SCAN+rVV10, 0.35 (39%) in optB88-vdW and 0.16 (18%) in RPBE. On average rev-vdW-DF2 put the 7 from the gas 0.56 eV (77%) too low, the 5 splittings on the surface 0.29 eV (31%) too low and the 3 recombinations 0.28 eV (22%) too high. In rev-vdW-DF2, 29 differences between them of over 0.2 eV (0.87 on average) were 58% off, and 86% had the right sign. So rev-vdW-DF2 missed our pass mark (0.2 eV and 25%, with differences under 50% off and 85% right in sign). RPBE met it. Trends between faces are barely tested. No measured case had a halogen, a precursor or a large ligand, or was on Mo or a silicide.", "A random 162 steps were searched again on PET-MAD alone, about three times as hard and from another seed. In rev-vdW-DF2 its top was over 0.1 eV lower (about 14% of a typical barrier) in 24, and that much higher in 11. Only 10 of the lower ones were converged saddles that lead to the products, and those were at most 0.5 eV lower.", "As a test of the program alone, VASP made r²SCAN+rVV10 single points on the same structures for 1099 steps of smaller fragments without spin. Its barriers differed from our DFT code's by a mean 0.004 eV (0.6% of their mean size), and by at most 0.03."], "outcome": "The top is a saddle that was converged on DFT's forces, with a negative curvature along its mode. DFT relaxations from its two sides gave the structures before and after it. Those could stop at 0.05 eV/Å, so either may be a shelf and no true minimum.", "top_above_the_reactants_eV": {"rev-vdW-DF2": 1.72, "r²SCAN+rVV10": 1.81, "optB88-vdW": 1.76, "RPBE": 1.72, "range": "0.09 eV, 5% of their mean size (0.09 eV without RPBE)"}, "reaction_energy_eV": {"rev-vdW-DF2": 0.83, "r²SCAN+rVV10": 0.89, "optB88-vdW": 0.83, "RPBE": 0.74, "range": "0.15 eV, 18% of their mean size (0.06 eV without RPBE)", "signs": "agree"}, "rates": {"about": "By transition-state theory, at kT/h over the highest in free energy of the top and the two sides, with no tunnelling, diffusion or count of equivalent paths. Where two fragments meet, a constant is per site, and is to be multiplied by both coverages. The adsorbate's atoms vibrate harmonically on a rigid slab, with imaginary modes and those under 50 cm⁻¹ raised to that, which understates the entropy of what is loosely bound.", "°C": [200, 300, 400], "forward": {"rev-vdW-DF2_zero_point_change_to_the_top_eV": -0.14, "rev-vdW-DF2_prefactor_over_the_top_at_300_°C_per_s": "1.2e+13", "log10_rate_constant_per_s": {"rev-vdW-DF2": [-3.8, -0.8, 1.3], "r²SCAN+rVV10": [-4.7, -1.6, 0.6], "optB88-vdW": [-4.2, -1.1, 1.0], "RPBE": [-3.7, -0.8, 1.3], "range": [1.0, 0.8, 0.7], "range_without_RPBE": [0.9, 0.8, 0.7]}}, "backward": {"rev-vdW-DF2_zero_point_change_to_the_top_eV": -0.17, "rev-vdW-DF2_prefactor_over_the_top_at_300_°C_per_s": "5.8e+12", "log10_rate_constant_per_s": {"rev-vdW-DF2": [5.1, 6.4, 7.4], "r²SCAN+rVV10": [4.7, 6.2, 7.2], "optB88-vdW": [4.6, 6.0, 7.1], "RPBE": [4.1, 5.7, 6.8], "range": [1.0, 0.7, 0.6], "range_without_RPBE": [0.5, 0.4, 0.3]}}}, "in_rev-vdW-DF2": {"apart": {"NH*": "N to 3 Cu", "NH2*": "N to 2 Cu", "N*": "N to 3 Cu"}, "along_the_path": {"before": {"eV_against_the_top_on_the_structures_mesh": -1.2, "parting_N3–H4_Å": 1.02, "forming_N1–H4_Å": 3.18, "bonded": "N to 3 Cu (×2)"}, "top": {"eV_against_the_top_on_the_structures_mesh": 0.0, "parting_N3–H4_Å": 1.3, "forming_N1–H4_Å": 1.33, "bonded": "N to 3 Cu (×2)"}, "after": {"eV_against_the_top_on_the_structures_mesh": -0.9, "parting_N3–H4_Å": 2.73, "forming_N1–H4_Å": 1.02, "bonded": "N to 2 Cu; N to 3 Cu"}}, "at_the_top": {"bonds_to_the_slab_Å": {"N1–Cu(s)": [1.94, 2.02, 2.13], "N3–Cu(s)": [1.86, 1.86, 1.99]}, "own_bonds_Å": {"N1–H2": 1.03, "N1–H4": 1.33, "N3–H4": 1.3}, "bader_charge_e": -1.36, "bader_charges_e": {"N1": -1.14, "H2": 0.36, "N3": -1.03, "H4": 0.45}, "work_function_eV": {"clean": 5.02, "with_it": 4.97}, "d_band_centre_of_the_bonded_atoms_when_clean_eV": -2.44, "largest_move_of_a_slab_atom_Å": 0.2, "wavenumbers_cm-1": "1576i 230 303 402 432 458 559 677 711 1080 1441 3322", "structure_Å": "N1 0.00 0.00 1.38; H2 -0.47 0.20 2.27; N3 2.52 0.00 1.14; H4 1.31 -0.07 1.60; Cu(s) -0.11 -1.48 0.13; Cu(s) -1.29 0.86 0.09; Cu(s) 1.25 1.05 0.01; Cu(s) 2.55 -1.48 0.01; Cu(s) 3.84 0.89 0.17"}}, "run_times": ["a search for a fragment's poses with the learned potential PET-MAD (66 atoms): 97 s on 16 vCPUs (Intel Xeon).", "a search for a step's saddles with the learned potential PET-MAD (68 atoms): 628 s on 16 vCPUs (AMD EPYC 9755).", "rev-vdW-DF2 search for a saddle and its ends in our DFT code, with the learned potential PET-MAD choosing the steps (68 atoms): 790 s on 16 vCPUs (AMD EPYC 9755).", "rev-vdW-DF2 relaxation of a slab in our DFT code (64 atoms): 33 s on 16 vCPUs (AMD EPYC).", "rev-vdW-DF2 single point on a slab in our DFT code, with a search for lower electronic states, 3 runs (64 to 68 atoms): 61 to 723 s each on 16 vCPUs (AMD EPYC, AMD EPYC 9755, Intel Xeon).", "r²SCAN+rVV10 single point on a slab in our DFT code, with a search for lower electronic states, 2 runs (64 to 68 atoms): 156 to 314 s each on 16 vCPUs (AMD EPYC, AMD EPYC 9755).", "optB88-vdW single point on a slab in our DFT code, with a search for lower electronic states, 2 runs (64 to 68 atoms): 51 to 136 s each on 16 vCPUs (AMD EPYC, AMD EPYC 9755).", "RPBE single point on a slab in our DFT code, with a search for lower electronic states, 2 runs (64 to 68 atoms): 42 to 94 s each on 16 vCPUs (AMD EPYC, AMD EPYC 9755).", "searches for saddles and their ends with a learned potential, and not DFT (68 atoms): 17 s on one shared H100.", "rev-vdW-DF2 force constants of an adsorbate by finite differences in our DFT code (68 atoms): 543 s on 16 vCPUs (AMD EPYC 9755)."]}